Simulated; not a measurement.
{"title": "First ligand exchange, on Si(100)-(2×1), with one NH₂ and one H on each dimer, and every NH₂ on the same side of the row: BCl₃ binds at N–H and loses Cl as HCl", "sort": "first ligand exchange", "process": "Steps of this sort occur in a precursor's half-cycle of atomic layer deposition. These molecules and this surface are one of many combinations that were calculated for comparison, and need not be a working process.", "equation": "N–H* + BCl₃ → N–BCl₂* + HCl", "notation": "A star marks what is bound to the surface.", "surface": "Si(100)-(2×1), with one NH₂ and one H on each dimer, and every NH₂ on the same side of the row", "molecules": ["BCl₃, boron trichloride", "HCl, hydrogen chloride"], "series": [{"series": "on several surfaces: BCl₃ binds at X–H and loses Cl as HCl", "what_changes": "the surface", "here": "Si(100)-(2×1), with one NH₂ and one H on each dimer, and every NH₂ on the same side of the row"}, {"series": "on Si(100)-(2×1), with one NH₂ and one H on each dimer, and every NH₂ on the same side of the row: MCl₃ binds at N–H and loses Cl as HCl", "what_changes": "the central atom M", "here": "B"}], "method": {"slab": "The slab was cut from the bulk crystal, with 7 atomic layers and an H-capped back. The lowest 2 layers and their H are held. The top's arrangement is the lowest in DFT of several that annealing with the learned potential PET-MAD-S proposed. The cell has r²SCAN+rVV10's own lattice constants. For this record DFT relaxed all but the 32 held atoms of the slab's 88 (Si₅₆N₄H₂₈), in a periodic cell of 10.87 by 10.87 Å at 90° (1.18 nm²) that is 25 Å high. Any DFT that went into making the slab beforehand, as for its lattice constants, was done in our DFT code, another plane-wave PAW code.", "dft": "Plane-wave PAW DFT in VASP 6.6.1, with a cutoff of 500 eV, a 2×2 mesh of k-points shifted from Γ by 0.5 and 0.5 of a step, Gaussian smearing of 0.01 eV and a dipole correction. Each gas is one molecule in a box, at the same cutoff. The PAW datasets are VASP's B_GW, Cl_h, H_GW, N_GW_new and Si, whose projectors are applied in real space on slabs. Structures were converged on r²SCAN+rVV10's own forces, to 0.03 eV/Å unless a doubt says otherwise, by our optimiser, in which a learned potential only chooses the next point. Each energy is then a single point from a fresh start, with its total moment held at a whole number. Where a closed shell on a slab had orbitals that polarise easily, or a narrow gap, a start with opposed moments was tried too, and a triplet if that won, if the gap was narrow or, in r²SCAN+rVV10, if one atom had filled and empty levels close together. A molecule with a small gap was tried at other total moments. Other methods began from r²SCAN+rVV10's moments, and on a slab kept an open shell's total. The lowest state is given, and that search can miss a lower one. The values in HSE06-D3(BJ), rev-vdW-DF2 and RPBE are such single points on r²SCAN+rVV10's structures, and not those methods' own minima or saddles. RPBE has no dispersion term, so can put a state that dispersion binds, as it does a large adsorbed molecule, far too high. Short launches in RPBE start each run, seed its spins, and print the charges of r²SCAN+rVV10's orbitals, which they then hold still. Their energies and forces, of which VASP can warn, aren't used.", "search": "Paths were searched with the potential PET-MAD (PET-MAD-S 1.6, learned from r²SCAN without spin), with D3(BJ) added. From 6 choices of reacting atoms it relaxed 197 poses with the bonds half made, tried to climb from 32 of them to saddles, and drove the bonds from 20 other starts, and found 51 paths, repeats included. The choices were of these sorts: at an NH₂ bonded to one Si, with that group's own hydrogen; at an NH₂ bonded to one Si, with the proton brought to an NH₂ bonded to one Si. A second learned potential made 163 further searches for saddles and relaxed 200 poses of the adsorbed gas. The path that is given began as the second potential's proposal. 5 of the lowest paths were then tried in DFT. The record gives one that runs downhill from the gas if there is one, and otherwise the lowest, preferring those without side reactions. Each saddle has a negative curvature in DFT, and was followed down on both sides. A lower path, or another reaction altogether, may exist. Any barrier between the gas and the path's start wasn't searched for in DFT.", "clusters": "A value “on a cluster” is the slab's in HSE06-D3(BJ), plus the named method's less HSE06-D3(BJ)'s on H10BCl3N2Si3, which is cut from each structure around the reacting atoms, with H on its 6 cut bonds. A gas is its own cluster. Those runs are PySCF's, all-electron and scalar-relativistic (X2C), with density fitting and no counterpoise correction. The functionals are in x2c-TZVPPall with added diffuse functions, and the VV10 and rVV10 terms are evaluated on densities that were converged without them. CCSD(T) is on restricted Hartree–Fock orbitals in x2c-TZVPPall, with a frozen core, and without the empty natural orbitals that MP2 and HSE06 hardly fill. MP2 adds those orbitals and the step to x2c-QZVPPall with diffuse functions, without extrapolating. Whatever the cluster leaves out, such as most of a molecule's binding by dispersion, stays the hybrid's. As a test of the cut, the change from r²SCAN+rVV10 to HSE06-D3(BJ) in the barrier differs by 0.00 eV between cluster and slab, or 0% of that value. In six other cases, ωB97M-V's values on a cluster lay a mean 0.07 eV (6%) from its values on the whole slab in our DFT code, mostly binding more, and 0.19 eV (25%) for one adsorption.", "zero_point_terms": "They are harmonic, from the vibrations of 12 atoms at and around the reacting bonds, with all the others held. Each is for r²SCAN+rVV10's own states, and needn't suit a method whose value is between others. DFT's are from central differences of 0.03 Å, which soften the turning of an X–H, so that a free H₂'s or HF's reads up to about 200i cm⁻¹. "}, "known_errors": ["This sort of step missed our check against measurements. Against 4 measured apparent activation energies, of silanes with silica's OH and of water with Al–CH₃, with zero-point terms added, r²SCAN+rVV10 was off by 0.27 eV on average (31% of their mean size), and too low in 2. On the same structures the error was 0.26 eV (30%) in HSE06-D3(BJ), 0.28 eV (33%) in rev-vdW-DF2, 0.48 eV (56%) in RPBE. Of 5 differences over 0.3 eV between those cases, r²SCAN+rVV10 had the right sign in 3, and was off by 0.45 eV (55%) on average. One reference was measured in supercritical CO₂, and one is our slope through two measured rates. No barrier of a metal precursor, or on a nitride, was checked. As a rough test of energies, one molecule's ligand exchanges in r²SCAN+rVV10 released this share of a whole cycle's measured heat, which includes the film's condensation: 72% for Al₂O₃. These checks, and any counts of repeated searches, are from calculations in our DFT code, another code. On our DFT code's structures for 81 cases, VASP's barriers and energies differed from that code's by a mean 0.016 eV in r²SCAN+rVV10 (1.4% of their mean size), by 0.009 eV or less in HSE06-D3(BJ) and RPBE (under 1%), and by 0.031 eV in rev-vdW-DF2 (3%). In the 38 quickest of 64 cases that were repeated whole, r²SCAN+rVV10's values differed by a median 0.013 eV (1%). But three of those searches ended with another path or site, and had values up to fourfold, or 1.5 eV, apart.", "In 97 random steps of this kind, searched with one potential, a second search with twice the tries found a path more than 0.1 eV lower, or one with no barrier, in 16, where barriers averaged 0.9 eV. Three slower ones hadn't ended, and neither search can find a mechanism that wasn't among its routes.", "In our DFT code, a finer k-mesh moved barriers and reaction energies by under 0.01 eV on average (under 1%), and by 0.17 eV at most.", "Energies are electronic ones, extrapolated to no smearing, with no zero-point, thermal or entropy terms and no spin–orbit coupling. They hold for this slab and coverage, and the slab's size wasn't varied for this case."], "reacting_bonds": {"site_and_mechanism": "at an NH₂ bonded to one Si, with the proton brought to an NH₂ bonded to one Si", "bonds_to_form": ["B89–N86"], "bonds_to_break": ["N86–H87", "B89–Cl90"], "pairs_that_the_search_drew_together": ["H87–Cl90", "H87–N73"]}, "outcome": "Two saddles were found on the path. The path's largest rise is from intermediate 2 to the products apart.", "values": [{"quantity": "barrier", "definition": "The energy of saddle 1 less that of the path's start. It's the path's largest rise from a minimum to a later saddle.", "eV": {"r²SCAN+rVV10": 0.35, "CCSD(T) on a cluster": 0.48, "HSE06-D3(BJ)": 0.38, "rev-vdW-DF2": 0.31, "RPBE": 0.37, "ωB97M-V on a cluster": 0.49}, "agreement": "The slab's 3 methods with dispersion span 0.07 eV, or 20% of r²SCAN+rVV10's value.", "zero_point_term_to_add_eV": {"r²SCAN+rVV10": -0.11}}, {"quantity": "saddle's energy from the gas", "definition": "The energy of saddle 1 less that of the reactants apart. It's negative where the saddle lies below the gas's level.", "eV": {"r²SCAN+rVV10": -1.13, "CCSD(T) on a cluster": -1.1, "HSE06-D3(BJ)": -1.24, "rev-vdW-DF2": -1.17, "RPBE": 0.22, "ωB97M-V on a cluster": -1.12}, "agreement": "The slab's 3 methods with dispersion agree on the sign, and span 0.11 eV, or 10% of r²SCAN+rVV10's value. RPBE, without dispersion, has the opposite sign to r²SCAN+rVV10.", "zero_point_term_to_add_eV": {"r²SCAN+rVV10": 0.02}}, {"quantity": "reverse barrier", "definition": "The energy of saddle 1 less that of intermediate 2. It's the largest such rise on the way back from the path's end.", "eV": {"r²SCAN+rVV10": 0.4, "CCSD(T) on a cluster": 0.42, "HSE06-D3(BJ)": 0.4, "rev-vdW-DF2": 0.37, "RPBE": 0.56, "ωB97M-V on a cluster": 0.48}, "agreement": "The slab's 3 methods with dispersion span 0.03 eV, or 8% of r²SCAN+rVV10's value.", "zero_point_term_to_add_eV": {"r²SCAN+rVV10": -0.09}}, {"quantity": "largest rise", "definition": "Each method's own largest rise from one state to a later one, between the reactants and the products, among the states that it calculated. In r²SCAN+rVV10 it's from intermediate 2 to the products apart.", "eV": {"r²SCAN+rVV10": 0.92, "CCSD(T) on a cluster": 0.85, "HSE06-D3(BJ)": 0.94, "rev-vdW-DF2": 0.9, "RPBE": 0.37, "ωB97M-V on a cluster": 0.87}, "agreement": "The slab's 3 methods with dispersion span 0.04 eV, or 4% of r²SCAN+rVV10's value.", "zero_point_term_to_add_eV": {"r²SCAN+rVV10": -0.17}}, {"quantity": "adsorption energy", "definition": "The energy of the path's start less that of the reactants apart. It's negative where the gas binds. In that state N86–B89 formed already, though none of the step's bonds has parted. Only places near the reacting sites were searched.", "eV": {"r²SCAN+rVV10": -1.48, "CCSD(T) on a cluster": -1.59, "HSE06-D3(BJ)": -1.63, "rev-vdW-DF2": -1.48, "RPBE": -0.15, "ωB97M-V on a cluster": -1.61}, "agreement": "The slab's 3 methods with dispersion agree on the sign, and span 0.15 eV, or 10% of r²SCAN+rVV10's value. RPBE, without dispersion, has the same sign as r²SCAN+rVV10.", "zero_point_term_to_add_eV": {"r²SCAN+rVV10": 0.13}}, {"quantity": "reaction energy", "definition": "The energy of the products apart less that of the reactants apart. It's negative where the step releases energy. The surface after was relaxed from this path's end, and may not be in its lowest form.", "eV": {"r²SCAN+rVV10": -0.61, "CCSD(T) on a cluster": -0.74, "HSE06-D3(BJ)": -0.7, "rev-vdW-DF2": -0.63, "RPBE": -0.01, "ωB97M-V on a cluster": -0.74}, "agreement": "The slab's 3 methods with dispersion agree on the sign, and span 0.09 eV, or 15% of r²SCAN+rVV10's value.", "zero_point_term_to_add_eV": {"r²SCAN+rVV10": -0.06}}, {"quantity": "reaction energy before anything leaves", "definition": "The energy of the path's end less that of the reactants apart. At the path's end the acid is a salt, with its proton on N73, 2.0 Å from the halide.", "eV": {"r²SCAN+rVV10": -1.43, "CCSD(T) on a cluster": -1.42, "HSE06-D3(BJ)": -1.52, "rev-vdW-DF2": -1.46, "RPBE": -0.2, "ωB97M-V on a cluster": -1.52}, "agreement": "The slab's 3 methods with dispersion agree on the sign, and span 0.09 eV, or 6% of r²SCAN+rVV10's value. RPBE, without dispersion, has the same sign as r²SCAN+rVV10.", "zero_point_term_to_add_eV": {"r²SCAN+rVV10": 0.11}}, {"quantity": "desorption energy of what leaves", "definition": "The energy of the products apart less that of the path's end. It includes the surface's relaxation afterwards, and no barrier to it was searched for. At the path's end the acid is a salt, with its proton on N73, 2.0 Å from the halide.", "eV": {"CCSD(T) on a cluster": 0.68, "HSE06-D3(BJ)": 0.82, "rev-vdW-DF2": 0.82, "RPBE": 0.19, "ωB97M-V on a cluster": 0.78}, "zero_point_term_to_add_eV": {"r²SCAN+rVV10": -0.17}}], "rate_constants": {"about": "log₁₀ of rates in s⁻¹ over one saddle at one site, by harmonic transition-state theory. Each takes its method's energies, and r²SCAN+rVV10's quantum vibrations of the atoms that the zero-point terms cover, with those under 50 cm⁻¹ raised to that. The spread is that of the methods with dispersion. It isn't the whole error, since tunnelling, other paths, anharmonic motion and the other atoms' entropy are left out. None is given where a barrier is too low for the theory, or from a molecule that the method binds by under 3kT. They haven't been checked against measurements, and aren't rates of growth or etching.", "tables": [{"of": "From the path's start over saddle 1. The molecule can desorb instead, so this doesn't rank gases by how readily they react. The products lie above this saddle, so the whole step can be far slower.", "rates": [{"celsius": 100, "log10_per_second": {"r²SCAN+rVV10": 9.2, "CCSD(T) on a cluster": 7.4, "HSE06-D3(BJ)": 8.7, "rev-vdW-DF2": 9.7, "RPBE": null, "ωB97M-V on a cluster": 7.3}, "spread_in_decades": 2.4}, {"celsius": 200, "log10_per_second": {"r²SCAN+rVV10": 9.9, "CCSD(T) on a cluster": 8.4, "HSE06-D3(BJ)": 9.5, "rev-vdW-DF2": 10.3, "RPBE": null, "ωB97M-V on a cluster": 8.4}, "spread_in_decades": 1.9}, {"celsius": 300, "log10_per_second": {"r²SCAN+rVV10": 10.4, "CCSD(T) on a cluster": 9.1, "HSE06-D3(BJ)": 10.0, "rev-vdW-DF2": 10.7, "RPBE": null, "ωB97M-V on a cluster": 9.1}, "spread_in_decades": 1.6}, {"celsius": 400, "log10_per_second": {"r²SCAN+rVV10": 10.7, "CCSD(T) on a cluster": 9.6, "HSE06-D3(BJ)": 10.4, "rev-vdW-DF2": 10.9, "RPBE": null, "ωB97M-V on a cluster": 9.6}, "spread_in_decades": 1.3}]}, {"of": "Backwards from intermediate 2 over saddle 1. The molecule can desorb instead, so this doesn't rank gases by how readily they react.", "rates": [{"celsius": 100, "log10_per_second": {"r²SCAN+rVV10": 8.2, "CCSD(T) on a cluster": 7.9, "HSE06-D3(BJ)": 8.2, "rev-vdW-DF2": 8.6, "RPBE": 6.0, "ωB97M-V on a cluster": 7.1}, "spread_in_decades": 1.5}, {"celsius": 200, "log10_per_second": {"r²SCAN+rVV10": 9.1, "CCSD(T) on a cluster": 8.8, "HSE06-D3(BJ)": 9.1, "rev-vdW-DF2": 9.4, "RPBE": 7.3, "ωB97M-V on a cluster": 8.2}, "spread_in_decades": 1.2}, {"celsius": 300, "log10_per_second": {"r²SCAN+rVV10": 9.6, "CCSD(T) on a cluster": 9.4, "HSE06-D3(BJ)": 9.7, "rev-vdW-DF2": 9.9, "RPBE": 8.2, "ωB97M-V on a cluster": 8.9}, "spread_in_decades": 1.0}, {"celsius": 400, "log10_per_second": {"r²SCAN+rVV10": 10.0, "CCSD(T) on a cluster": 9.9, "HSE06-D3(BJ)": 10.1, "rev-vdW-DF2": 10.3, "RPBE": null, "ωB97M-V on a cluster": 9.5}, "spread_in_decades": 0.8}]}]}, "notes": ["Where two minima follow each other on the path, the saddle between them wasn't located. They can differ in conformation or in bonding.", "A separate search over sites and conformers found no product of this equation alone that lies more than 0.05 eV below this path's.", "HSE06-D3(BJ)'s exact exchange is on VASP's coarser grid (PRECFOCK = Fast). "], "states": {"about": "All of these are r²SCAN+rVV10's, unless a key names another method. An atom's number is its place in the cell, and a bonded neighbour is any atom within about 1.3 times the sum of the covalent radii, which at a saddle can be a mere contact. Energies count from the surface before the step, with any arriving gas far away. An imaginary wavenumber is from DFT's curvature along a direction that the optimiser's model gave, so its size is roughly a lower limit. A slab's gap and edges are those of the whole thin slab at its k-points, surface states and underside included, so they aren't the material's own. Those points omit Γ, so they can overstate even the slab's gap, and serve only to compare states. Where a molecule has no bound empty level, its LUMO is a state of its box. The dipole is the whole cell's, and is positive where its positive end is on top. Bader's charges are left out where their basins were doubtful, and on a slab with covalent bonds between like atoms, where their signs can mislead. Hirshfeld's are on another scale, and are usually several times smaller. ", "in_order": [{"state": "the surface before the step", "is": "a minimum", "lengths_Å": {"N86–H87": 1.01, "H87–N73": 4.68}, "stiff_vibrations_per_cm": [1566, 1568, 3479, 3480, 3566, 3567], "bonded_neighbours_Å": {"N73": "H75 1.01, H74 1.01, Si49 1.74", "N86": "H88 1.01, H87 1.01, Si56 1.74", "H87": "N86 1.01"}, "hirshfeld_charges_e": {"N73": -0.3, "N86": -0.3, "H87": 0.11}, "gap_eV": {"r²SCAN+rVV10": 1.52, "HSE06-D3(BJ)": 1.96}, "band_edges_from_the_vacuum_eV": {"r²SCAN+rVV10": {"highest_filled": -4.53, "lowest_empty": -3.02}, "HSE06-D3(BJ)": {"highest_filled": -4.82, "lowest_empty": -2.86}}, "dipole_e_Å": 0.43}, {"state": "the arriving gas", "is": "a molecule of BCl₃", "lengths_Å": {"B89–Cl90": 1.74}, "bonded_neighbours_Å": {"B89": "Cl90 1.74, Cl91 1.74, Cl92 1.74", "Cl90": "B89 1.74"}, "hirshfeld_charges_e": {"B89": 0.16, "Cl90": -0.05}, "homo_lumo_gap_eV": {"r²SCAN+rVV10": 5.67, "HSE06-D3(BJ)": 6.54}}, {"state": "the path's start", "is": "a minimum", "energy_eV": -1.48, "lengths_Å": {"B89–N86": 1.58, "N86–H87": 1.04, "B89–Cl90": 1.84, "H87–Cl90": 2.92, "H87–N73": 2.14}, "stiff_vibrations_per_cm": [1548, 1574, 3104, 3427, 3465, 3567], "bonded_neighbours_Å": {"N73": "H74 1.01, H75 1.01, Si49 1.75", "N86": "H88 1.02, H87 1.04, B89 1.58, Si56 1.88", "H87": "N86 1.04", "B89": "N86 1.58, Cl90 1.84, Cl92 1.85, Cl91 1.86", "Cl90": "B89 1.84"}, "hirshfeld_charges_e": {"N73": -0.28, "N86": -0.17, "H87": 0.1, "B89": 0.12, "Cl90": -0.17}, "gap_eV": {"r²SCAN+rVV10": 1.56, "HSE06-D3(BJ)": 2.0}, "dipole_e_Å": 0.06}, {"state": "saddle 1", "is": "a saddle", "energy_eV": -1.13, "lengths_Å": {"B89–N86": 1.53, "N86–H87": 1.37, "B89–Cl90": 1.85, "H87–Cl90": 3.04, "H87–N73": 1.29}, "angles_deg": {"H87–N86–B89": 102, "Cl90–B89–N86": 108}, "imaginary_wavenumber_per_cm": 1095, "stiff_vibrations_per_cm": [1519, 1570, 1648, 3395, 3440, 3501], "bonded_neighbours_Å": {"N73": "H74 1.02, H75 1.02, H87 1.29, Si49 1.84", "N86": "H88 1.02, B89 1.53, Si56 1.81", "H87": "N73 1.29", "B89": "N86 1.53, Cl90 1.85, Cl92 1.87, Cl91 1.89", "Cl90": "B89 1.85"}, "hirshfeld_charges_e": {"N73": -0.19, "N86": -0.24, "H87": 0.08, "B89": 0.11, "Cl90": -0.18}, "gap_eV": {"r²SCAN+rVV10": 1.58, "HSE06-D3(BJ)": 2.02}, "dipole_e_Å": -0.01}, {"state": "intermediate 1", "is": "a minimum", "energy_eV": -1.3, "lengths_Å": {"B89–N86": 1.49, "N86–H87": 2.09, "B89–Cl90": 1.85, "H87–Cl90": 3.07, "H87–N73": 1.04}}, {"state": "intermediate 2", "is": "a minimum", "energy_eV": -1.53, "lengths_Å": {"B89–N86": 1.46, "N86–H87": 4.22, "B89–Cl90": 1.96, "H87–Cl90": 2.16, "H87–N73": 1.04}, "stiff_vibrations_per_cm": [1394, 1576, 1607, 3052, 3174, 3262, 3449], "bonded_neighbours_Å": {"N73": "H75 1.03, H87 1.04, H74 1.04, Si49 1.87", "N86": "H88 1.02, B89 1.46, Si56 1.71", "H87": "N73 1.04", "B89": "N86 1.46, Cl92 1.82, Cl90 1.96, Cl91 1.97", "Cl90": "B89 1.96"}, "hirshfeld_charges_e": {"N73": -0.15, "N86": -0.32, "H87": 0.1, "B89": 0.12, "Cl90": -0.14}, "gap_eV": {"r²SCAN+rVV10": 1.56, "HSE06-D3(BJ)": 2.0}, "dipole_e_Å": -0.25}, {"state": "saddle 2", "is": "a saddle", "energy_eV": -1.36, "lengths_Å": {"B89–N86": 1.41, "N86–H87": 4.18, "B89–Cl90": 2.6, "H87–Cl90": 1.95, "H87–N73": 1.07}, "angles_deg": {"H87–N86–B89": 48, "Cl90–B89–N86": 95}, "stiff_vibrations_per_cm": [1334, 1358, 1557, 1608, 2671, 3118, 3404, 3424], "bonded_neighbours_Å": {"N73": "H75 1.02, H74 1.04, H87 1.07, Si49 1.86", "N86": "H88 1.02, B89 1.41, Si56 1.74", "H87": "N73 1.07", "B89": "N86 1.41, Cl92 1.77, Cl91 1.83", "Cl90": "none"}, "hirshfeld_charges_e": {"N73": -0.15, "N86": -0.3, "H87": 0.08, "B89": 0.16, "Cl90": -0.3}, "gap_eV": {"r²SCAN+rVV10": 1.58, "HSE06-D3(BJ)": 2.02}, "dipole_e_Å": -0.17}, {"state": "the path's end", "is": "a minimum", "energy_eV": -1.43, "lengths_Å": {"B89–N86": 1.38, "N86–H87": 4.22, "B89–Cl90": 3.49, "H87–Cl90": 1.99, "H87–N73": 1.06}, "stiff_vibrations_per_cm": [1325, 1414, 1567, 1607, 2727, 3139, 3317, 3456], "bonded_neighbours_Å": {"N73": "H75 1.02, H74 1.04, H87 1.06, Si49 1.87", "N86": "H88 1.03, B89 1.38, Si56 1.76", "H87": "N73 1.06", "B89": "N86 1.38, Cl92 1.77, Cl91 1.79", "Cl90": "none"}, "hirshfeld_charges_e": {"N73": -0.15, "N86": -0.28, "H87": 0.08, "B89": 0.17, "Cl90": -0.33}, "gap_eV": {"r²SCAN+rVV10": 1.59, "HSE06-D3(BJ)": 2.02}, "dipole_e_Å": 0.01}, {"state": "the surface after the step", "is": "a minimum", "lengths_Å": {"B89–N86": 1.39}, "stiff_vibrations_per_cm": [1400, 1554, 3320, 3437, 3588], "bonded_neighbours_Å": {"N73": "H75 1.01, H74 1.02, Si49 1.72", "N86": "H88 1.03, B89 1.39, Si56 1.77", "B89": "N86 1.39, Cl91 1.77, Cl92 1.77"}, "hirshfeld_charges_e": {"N73": -0.31, "N86": -0.28, "B89": 0.16}, "gap_eV": {"r²SCAN+rVV10": 1.56, "HSE06-D3(BJ)": 2.0}, "band_edges_from_the_vacuum_eV": {"r²SCAN+rVV10": {"highest_filled": -4.83, "lowest_empty": -3.27}, "HSE06-D3(BJ)": {"highest_filled": -5.13, "lowest_empty": -3.13}}, "dipole_e_Å": 0.27}, {"state": "the leaving gas", "is": "a molecule of HCl", "lengths_Å": {"H87–Cl90": 1.28}, "stiff_vibrations_per_cm": [2976], "bonded_neighbours_Å": {"H87": "Cl90 1.28", "Cl90": "H87 1.28"}, "hirshfeld_charges_e": {"H87": 0.11, "Cl90": -0.11}, "homo_lumo_gap_eV": {"r²SCAN+rVV10": 7.79, "HSE06-D3(BJ)": 8.31}}]}, "structures": {"about": "Positions in Å of the reacting groups and the atoms that hold them, with the vacuum along +z. The slab is periodic in its plane, so two bonded atoms may be printed a cell apart. The minima and saddles are r²SCAN+rVV10's.", "the path's start": "Si49 3.27 4.84 14.98; Si56 0.60 2.20 14.87; N73 2.86 4.85 16.68; H74 3.63 4.84 17.33; H75 2.13 5.48 17.00; N86 0.60 2.70 16.69; H87 1.49 3.21 16.82; H88 0.67 1.85 17.26; B89 -0.51 3.61 17.34; Cl90 -0.23 3.57 19.16; Cl91 -0.28 5.32 16.67; Cl92 -2.17 2.94 16.90", "saddle 1": "Si49 3.25 4.80 14.88; Si56 0.64 2.24 14.94; N73 2.68 4.68 16.62; H74 3.44 4.53 17.29; H75 2.11 5.46 16.94; N86 0.78 2.85 16.64; H87 1.83 3.71 16.67; H88 1.02 2.07 17.27; B89 -0.31 3.67 17.34; Cl90 0.08 3.75 19.14; Cl91 -0.26 5.42 16.62; Cl92 -2.02 2.98 17.05", "saddle 2": "Si49 3.32 4.94 14.86; Si56 0.44 2.19 14.98; N73 3.17 5.64 16.58; H74 3.97 6.27 16.79; H75 2.30 6.15 16.71; N86 -0.30 2.47 16.53; H87 3.10 4.79 17.22; H88 -0.75 1.64 16.90; B89 -0.01 3.47 17.48; Cl90 2.54 2.96 17.60; Cl91 0.08 5.20 16.89; Cl92 -0.50 3.28 19.17", "the path's end": "Si49 3.33 4.93 14.86; Si56 0.46 2.19 15.00; N73 3.15 5.59 16.60; H74 3.94 6.23 16.82; H75 2.28 6.09 16.75; N86 -0.40 2.47 16.51; H87 3.12 4.71 17.19; H88 -0.89 1.63 16.82; B89 -0.60 3.57 17.32; Cl90 2.79 2.76 17.27; Cl91 -0.05 5.21 16.87; Cl92 -1.55 3.46 18.80"}, "run_times": ["search for the step's paths with the learned potential PET-MAD and D3(BJ) (92 atoms): 2,684 s on 16 vCPUs (AMD EPYC).", "first guesses at the step's saddles with the learned potential PET-MAD and D3(BJ) (92 atoms): 401 s on 16 vCPUs (AMD EPYC).", "searches for saddles and their ends with a learned potential, and not DFT, 3 runs (92 atoms): 25 to 195 s each on one shared H100.", "relaxations with a learned potential, and not DFT, 2 runs (90 to 92 atoms): 18 to 21 s each on one shared H100.", "checks of the proposed structures with the learned potential PET-MAD and D3(BJ), 2 runs (92 atoms): 32 to 276 s each on 8 vCPUs (AMD EPYC).", "search for the lowest product with the learned potential PET-MAD and D3(BJ) (92 atoms): 256 s on 16 vCPUs (AMD EPYC).", "single points of a molecule or a capped cluster in HSE06-D3(BJ), ωB97M-V, r²SCAN+rVV10, in a triple-zeta basis, in PySCF, 9 runs (2 to 19 atoms): 10 to 261 s each on 8 vCPUs (AMD EPYC, Intel Xeon).", "CCSD(T) of a molecule or a capped cluster in a triple-zeta basis, with MP2 in a quadruple-zeta one, in PySCF, 3 runs (2 to 15 atoms): 7 to 95 s each on 8 vCPUs (AMD EPYC, Intel Xeon).", "CCSD(T) of a molecule or a capped cluster in a triple-zeta basis, with MP2 in a quadruple-zeta one, in PySCF, 6 runs (17 to 19 atoms): 404 to 863 s each on 16 vCPUs (AMD EPYC, Intel Xeon)."]}